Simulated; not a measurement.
{"formula": "BaBiPtO6", "space_group": "P312", "property": "band gap", "method": {"name": "HSE06, without phonons or spin–orbit coupling", "program": "The DFT code, with its own PAW data", "known_error": "In our one test on a magnet of a 4d or 5d metal HSE06's gap was about 2 eV wider than the measured one, and in 44 magnetic insulators of 3d metals it missed by 0.7 eV on average."}, "notes": ["Spin–orbit coupling, which is left out, may narrow or close this gap.", "In our tests on 266 insulators with bismuth, it took 0.45 eV off the gap in the median, and up to 1.7.", "HSE06 with spin–orbit coupling isn't set up here for magnets.", "The remaining notes are on the crystal's structure and ground state.", "Without a U, r²SCAN can turn an insulating oxide or halide with moments into a metal.", "The magnetic orders were compared without spin–orbit coupling, which is strong on Pt, and can change which is lowest.", "r²SCAN can give a metal moments that are too large, or that the real one lacks, and can choose the wrong order."], "caution": "Some of these results are doubtful; see the notes after them.", "structure": {"cell": {"a": 5.445, "c": 5.769}, "sites": [["Ba", "1a", 0, 0, 0], ["Bi", "1d", "1/3", "2/3", 0.5], ["Pt", "1f", "2/3", "1/3", 0.5], ["O", "6l", 0.383, 0.0227, 0.694]], "relaxed_in": "r²SCAN", "starting_structure": "a calculated one from the Alexandria database"}, "values": {"band_gap_eV": 0.68, "gap_type": null, "least_direct_gap_eV": null, "band_gap_with_spin_orbit_eV": null, "sizes_of_the_largest_moments_within_atomic_spheres_μB": {"Pt": 0.4, "O": 0.21}}, "ground_state": {"method": "r²SCAN", "program": "dft", "energy_above_hull_meV_per_atom": 42, "band_gap_eV": 0.0, "band_gap_with_spin_orbit_eV": 0.0, "magnetic_order": "ferromagnetic"}, "notes_on_the_results": {"notes": ["By itself the majority spin has a gap of 2.90 eV, and the minority spin one of 0.68.", "The band edges were sought over the whole zone, but the least direct gap wasn't.", "HSE06's state is the lowest that the DFT code found in a search among other orbitals, spin states and valences, in the ground state's cell and magnetic order.", "It lies 17 meV per atom below the state that HSE06 reaches without a search, which has no gap.", "Atoms of O whose moments are alike in size in r²SCAN, at about 0.09 μB, have from 0.02 to 0.21 μB in it.", "Its electrons have less symmetry than the structure, which wasn't relaxed in that state.", "A distortion would probably widen the gap.", "The search can miss a lower state, and doesn't try orders of the charges or orbitals that need a larger cell.", "The gap is from a k-mesh of 125 points, and changes by under 1% on one of 343.", "HSE06 can hold up moments and open a false gap in a compound of a 4d or 5d metal that is really a metal, as many ruthenates and molybdates are.", "The structure was relaxed as a metal's, since r²SCAN leaves it no gap.", "The remaining notes are on the crystal's structure and ground state.", "The Pt ions lie on a symmetry axis and, by a rough count from the net moment, may have their d level partly filled. Uniform strains that split it led to no clearly lower state, but no run started from a Jahn–Teller distortion that alternates from ion to ion. So r²SCAN could have missed a gap that needs such a distortion, or an order of the orbitals or charges."]}, "run_times": {"this_property": ["HSE06 single point (9 atoms, 5×5×5 k-mesh, spin-polarised): 99 s on 16 vCPUs (Intel Xeon).", "HSE06 search for a lower state of the electrons (9 atoms, 5×5×5 k-mesh, spin-polarised): 12 min on 16 vCPUs (Intel Xeon).", "HSE06 single point with a search for the band edges (9 atoms, 5×5×5 k-mesh, spin-polarised): 2.2 min on 16 vCPUs (Intel Xeon).", "HSE06 single point with a search for the band edges, on a denser k-mesh (9 atoms, 7×7×7 k-mesh, spin-polarised): 5.5 min on 16 vCPUs (Intel Xeon).", "Together these used 5.6 vCPU-hours."]}}